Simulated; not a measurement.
{"formula": "TiNbAl2", "space_group": "I-4m2", "property": "orbital make-up of the electronic states", "method": {"name": "r²SCAN, with Löwdin's projections of the states", "program": "our DFT code", "known_error": "In our tests on 61 crystals, our DFT code and VASP agreed within 0.05 eV on a centre and 1 point on a share nine times in ten, but another choice of orbitals often changes a share by 10 to 60% of itself, and typically moves a centre by 0.1 eV, or by 0.3 for an early metal's d and 0.7 for a metal's p."}, "notes": ["Our DFT code projects the states on free atoms' orbitals, made orthogonal by Löwdin's method, and our own script averages over energy, so counts and shares are approximate.", "A shell's centre is the mean energy of the middle 80% of its filled states, over all its element's atoms, and its marks are the means around their 10% and 90% points. Its count includes its share of the bonds, so a formally empty shell has one too.", "Energies are from the Fermi level, and states are counted down to −17 eV. A shell may have gaps between its marks, so its centre is a mean and needn't be a level. Weight in a distant band can pull a mark far out, and the centre too.", "Densities of states are of both spins, and are converged to about 5%, except beside narrow peaks and in dips. Those at the Fermi level are averaged over about 0.1 eV, so beside a steep edge they take in its tail.", "The rest of the states lies in shells that aren't named, such as most elements' outer s, or in no orbital, as between the atoms. Most metals' empty p shells aren't projected on, so their neighbours' counts and shares take in part of that weight."], "structure": {"cell": {"a": 3.871, "c": 8.781}, "sites": [["Ti", "2a", 0, 0, 0], ["Nb", "2c", 0, 0.5, 0.25], ["Al", "2b", 0, 0, 0.5], ["Al", "2d", 0, 0.5, 0.75]], "relaxed_in": "r²SCAN", "starting_structure": "a calculated one from the Alexandria database"}, "values": {"filled_shells": {"Ti 3d": {"electrons_per_atom": 2.9, "centre_eV": -1.62, "lower_mark_eV": -4.2, "upper_mark_eV": -0.3}, "Nb 4d": {"electrons_per_atom": 4.5, "centre_eV": -2.07, "lower_mark_eV": -4.8, "upper_mark_eV": -0.8}, "Al 3p": {"electrons_per_atom": 2.2, "centre_eV": -3.08, "lower_mark_eV": -6.5, "upper_mark_eV": -0.9}}, "states_at_the_fermi_level_per_eV_per_atom": 0.66, "mean_states_per_eV_per_atom_in_ranges_from_the_fermi_level": {"−1.5 to 0 eV": 0.74, "−0.3 to 0 eV": 0.53, "0 to 0.3 eV": 0.75, "0 to 1.5 eV": 0.76}, "shares_at_the_fermi_level_percent": {"Ti 3d": 52, "Nb 4d": 28, "Al 3p": 16, "the rest": 5}, "states_at_the_fermi_level_per_eV_per_atom_of_its_element": {"Ti 3d": 1.37, "Nb 4d": 0.74, "Al 3p": 0.21}}, "ground_state": {"method": "r²SCAN", "program": "our DFT code", "energy_above_hull_meV_per_atom": 54, "magnetic_order": "none"}, "notes_on_the_results": {"notes": ["Within 1.5 eV of the Fermi level the density of states, per eV and atom and averaged over about 0.1 eV, is highest (1.22) at −1.10 eV. It stays above half of that from −2.28 to −0.83 eV, which reaches beyond those 1.5 eV. Within 1.5 eV of the Fermi level it is lowest (0.37) at −0.55 eV.", "The remaining notes are on the crystal's structure and ground state.", "The crystal lies 54 meV per atom above another structure of this formula, one from Alexandria in space group P4/mmm."]}, "run_times": {"this_property": ["Our DFT code, r²SCAN single point with density of states (4 atoms, 10×10×10 k-mesh, 19×19×19 k-mesh for the density of states): 49 s on 4 vCPUs (Intel Xeon)."]}}